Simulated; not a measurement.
{"formula": "Cr2Pd9Pt", "space_group": "P4/mmm", "property": "electric field gradients and quadrupole couplings", "method": {"name": "r²SCAN", "program": "our DFT code", "known_error": "These runs use our DFT code's usual PAW data, as the ground state did."}, "notes": ["The gradients are for atoms at rest. Vzz is the tensor's principal value of largest size. A coupling is the size of eQVzz/h, for the isotope's tabulated quadrupole moment Q (Stone, IAEA, INDC(NDS)-0833, 2021). A site's number counts its element's sites in the structure's order.", "Spin–orbit coupling is left out, which can move the gradients at and beside Pt. In our tests it moved some heavy elements' by next to nothing, and Bi's in Bi₂Se₃ by over half.", "We haven't compared a gradient at Pt with measurement, so the known error doesn't cover it.", "The gradients are those of the magnetic state, whose order, uneven filling of the orbitals or slight distortion can give a site a gradient or an asymmetry that the structure's symmetry forbids. Where it makes a site's atoms differ, the largest is given. An NQR line leaves out the hyperfine field of that order, which would split it.", "The remaining notes are on the crystal's structure and ground state.", "r²SCAN puts the magnetic metals Cr, Fe and Co too low in energy beside many of their compounds, so one that has been made can seem unstable, most of all where that element is among its competing phases.", "r²SCAN can give a metal moments that are too large, or that the real one lacks, and can choose the wrong order."], "caution": "Some of these results are doubtful; see the notes after them.", "values": {"sites": {"Cr": {"Vzz_1e21_V_per_m2": 0.47, "asymmetry": 0.0, "isotope": "53Cr", "quadrupole_coupling_size_MHz": 1.7, "highest_NQR_line_MHz": 0.848}, "Pd1": {"Vzz_1e21_V_per_m2": -1.95, "asymmetry": 0.0, "isotope": "105Pd", "quadrupole_coupling_size_MHz": 31.1, "highest_NQR_line_MHz": 9.32}, "Pd2": {"Vzz_1e21_V_per_m2": -3.58, "asymmetry": 0.15, "isotope": "105Pd", "quadrupole_coupling_size_MHz": 57.1, "highest_NQR_line_MHz": 17.1}, "Pd3": {"Vzz_1e21_V_per_m2": -3.36, "asymmetry": 0.0, "isotope": "105Pd", "quadrupole_coupling_size_MHz": 53.6, "highest_NQR_line_MHz": 16.1}, "Pd4": {"Vzz_1e21_V_per_m2": -1.52, "asymmetry": 0.36, "isotope": "105Pd", "quadrupole_coupling_size_MHz": 24.2, "highest_NQR_line_MHz": 7.1}, "Pt": {"Vzz_1e21_V_per_m2": -4.18, "asymmetry": 0.0, "Vzz_axis": "along c"}}}, "structure": {"cell": {"a": 3.889, "c": 11.738}, "sites": [["Cr", "2g", 0, 0, 0.3336], ["Pd", "1c", 0.5, 0.5, 0], ["Pd", "2e", 0, 0.5, 0.5], ["Pd", "2h", 0.5, 0.5, 0.3356], ["Pd", "4i", 0, 0.5, 0.1708], ["Pt", "1a", 0, 0, 0]], "relaxed_in": "r²SCAN", "starting_structure": "a calculated one from the Alexandria database"}, "ground_state": {"method": "r²SCAN", "program": "our DFT code", "energy_above_hull_meV_per_atom": 25, "magnetic_order": "antiferromagnetic"}, "notes_on_the_results": {"notes": ["At Pt, a coarser mesh of k-points changes the gradient by 11%.", "By Löwdin's projections in our DFT code, Pt's d orbitals hold 9.03 electrons, and dxy + dx²−y² − (dxz + dyz)/2 − dz² is −0.06, with z along the axis of Vzz. These counts move charge from anions to cations, so they compare only between sites with like neighbours, and to about 0.03 electron. A positive imbalance makes Vzz more positive, but uneven p orbitals, which aren't counted, often outweigh it.", "The gradient at Pd1, Pd2, Pd3, Pd4 and Pt is what is left of large parts that cancel. In our repeats of gradients over 0.3 × 10²¹ V/m² that passed our other checks, our DFT code's and VASP's sizes differed by over a quarter at 3 of 36 sites of Pd.", "At Cr, Pd1, Pd2, Pd3 and Pd4, a coarser mesh of k-points may change the gradient by up to a quarter, or by 0.04 × 10²¹ V/m² where it is small."]}, "run_times": {"this_property": ["Our DFT code, r²SCAN single point with electric field gradients (24 atoms, 512 k-points, spin-polarised): 88 s on 16 vCPUs (Intel Xeon).", "Our DFT code, r²SCAN single point with electric field gradients on a coarser k-mesh as a check (24 atoms, 294 k-points, spin-polarised): 2.2 min on 16 vCPUs (Intel Xeon).", "Our DFT code, r²SCAN single point (24 atoms, 294 k-points, spin-polarised): 1.7 min on 16 vCPUs (AMD EPYC).", "Together these used 85 vCPU-minutes."]}}